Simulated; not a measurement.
{"formula": "CsRbNbCl6", "space_group": "P-31c", "property": "effective masses", "method": {"name": "r²SCAN+rVV10 without spin–orbit coupling or phonons, as the bare bands' conductivity masses, averaged over each edge's carriers at 300 K", "program": "The DFT code and BoltzTraP2 26.3.1"}, "notes": ["A carrier's mass is the harmonic mean over directions.", "The distance to the next band is the least at one k-point, among the states within 0.1 eV of the edge.", "The masses are averaged over magnetic domains.", "A density-of-states mass is that of one band with both spins which would hold as many carriers.", "The moments are held in their order, which a real crystal may have lost at 300 K. Another order, even of nearly the same energy, can halve or double a heavy mass.", "The remaining notes are on the crystal's structure and ground state.", "Without a U, the gap in r²SCAN+rVV10 of a compound with moments on an open d shell can be several times too narrow.", "r²SCAN+rVV10 can choose the wrong magnetic order, or give one to a crystal that really has none."], "caution": "Some of these results are doubtful; see the notes after them.", "values": {"electron_mass_mₑ": 14, "electron_masses_by_direction_mₑ": {"in the ab plane": 17, "along c": 10}, "electron_density_of_states_mass_mₑ": 7.1, "effective_density_of_conduction_states_at_300_K_per_cm3": 4.8e+20, "conduction_bottom_at": "Γ", "distance_to_the_next_conduction_band_of_its_spin_eV": 0.0, "distance_to_the_conduction_bottom_of_the_other_spin_eV": 0.43, "hole_mass_mₑ": 7.5, "hole_masses_by_direction_mₑ": {"in the ab plane": 9.3, "along c": 5.4}, "hole_density_of_states_mass_mₑ": 3.8, "effective_density_of_valence_states_at_300_K_per_cm3": 1.8e+20, "valence_top_at": "Γ", "distance_to_the_next_valence_band_of_its_spin_eV": 0.0, "distance_to_the_valence_top_of_the_other_spin_eV": 2.47}, "structure": {"cell": {"a": 7.922, "c": 11.498}, "sites": [["Cs", "2b", 0, 0, 0], ["Rb", "2c", "1/3", "2/3", 0.25], ["Nb", "2d", "2/3", "1/3", 0.25], ["Cl", "12i", 0.0806, 0.42, 0.628]], "relaxed_in": "r²SCAN+rVV10", "starting_structure": "a calculated one from the Alexandria database"}, "ground_state": {"method": "r²SCAN+rVV10", "program": "dft", "energy_above_hull_meV_per_atom": 104, "magnetic_order": "ferromagnetic", "kind_of_order_is_decided_in_this_method": false}, "notes_on_the_results": {"notes": ["The gap of these bands, 0.45 eV, is well under HSE06's, 1.63, so their edges may be other states than the real ones, or have other shapes.", "The remaining notes are on the crystal's structure and ground state.", "The magnetic order is undecided, since the lowest states are too close to rank with confidence. The spins lie 7.3 Å or more apart and hardly couple, so they would be paramagnetic at all but the lowest temperatures.", "A distortion to a lower symmetry strains the crystal by up to 0.4% and shifts atoms by up to 0.05 Å, which is averaged out in the structure that is given."], "on_the_method": {"known_error": "We have no test on magnets or on bands as narrow as its electrons' and holes', whose masses depend strongly on the functional, and whose real carriers often hop as small polarons."}}, "run_times": {"this_property": ["r²SCAN+rVV10 single point with band energies, 5 runs (18 atoms, 60 k-points, spin-polarised): from 25 s (bands at 28 k-points) to 3.0 min (bands at 320 k-points) on 16 vCPUs (Intel Xeon), summing to 7.5 min.", "BoltzTraP2, band interpolation and Boltzmann transport (18 atoms, 9 bands, 251 irreducible k-points): 5 s on 4 vCPUs (Intel Xeon).", "Together these used 2.0 vCPU-hours."]}}